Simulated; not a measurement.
{"formula": "Sr6Sc2Al4O15", "space_group": "C2", "property": "point defect", "of": {"defect": "F on O's site", "site": ["O", "4c", 0.0707, 0.6064, 0.6894]}, "method": {"name": "r²SCAN supercell at one k-point, searched from several starting structures in PBEsol, corrected for its size, and set against HSE06's band edges", "program": "VASP 6.6.1, with our DFT code for the band edges and the permittivity, and pydefect 0.10.1 for the correction"}, "notes": ["The remaining notes are on the crystal's structure and ground state.", "The gap in r²SCAN is typically 20 to 30% too narrow, by our tests."], "caution": "Some of these results are doubtful; see the notes after them.", "values": {"host_band_gap_eV": 5.78, "stable_charges": [1, -1], "further_charges_may_be_stable": true, "transition_levels": [{"charges": "+1/-1", "above_valence_band_eV": 4.84, "below_conduction_band_eV": 0.94}], "formation_energy_with_fermi_level_at_valence_band_top_eV": {"+1": -3.62, "-1": 6.05}, "formation_energy_with_fermi_level_in_mid_gap_eV": -0.74, "growth_for_these_energies": {"favours_the_defect": "most", "chemical_potentials_from_elements_at_0_K_eV": {"F": -6.12, "O": -5.62}, "in_equilibrium_with": ["solid Sr₂ScAlO₅ (structure by analogy)", "solid SrAl₂ from the Materials Project", "solid SrF₂ from the Materials Project", "solid Sr₂Al₃O₆F (structure by analogy)"]}}, "structure": {"cell": {"a": 17.215, "b": 5.626, "c": 7.559, "beta": 91.33}, "sites": [["Sr", "2a", 0, 0, 0], ["Sr", "2b", 0, 0.9401, 0.5], ["Sr", "4c", 0.1621, 0.5464, 0.9722], ["Sr", "4c", 0.1736, 0.5268, 0.4983], ["Sc", "4c", 0.1583, 0.0263, 0.2489], ["Al", "4c", 0.0153, 0.5007, 0.2283], ["Al", "4c", 0.1923, 0.0352, 0.7552], ["O", "2a", 0, 0.4846, 0], ["O", "4c", 0.0549, 0.2225, 0.2779], ["O", "4c", 0.0707, 0.6064, 0.6894], ["O", "4c", 0.0874, 0.7222, 0.2537], ["O", "4c", 0.1401, 0.03, 0.9535], ["O", "4c", 0.1616, 0.0296, 0.5303], ["O", "4c", 0.2383, 0.3012, 0.2278], ["O", "4c", 0.2472, 0.3006, 0.7664]], "relaxed_in": "r²SCAN", "starting_structure": "a guess, made by putting other elements into another crystal's structure, and relaxing or resizing it with learned potentials"}, "ground_state": {"method": "r²SCAN", "program": "our DFT code", "energy_above_hull_meV_per_atom": 0, "magnetic_order": "none"}, "notes_on_the_results": {"notes": ["Charges from +1 to −1 were calculated, in a supercell of 108 atoms whose images lie 11.7 Å apart. There, at one mean-value k-point, away from Γ, VASP relaxed 13 defect structures with PBEsol, and then, with r²SCAN, the best at each charge that the defect held. A relaxation stops, often at its first step in the second functional, once it is predicted to gain under 4 meV more in the first or 8 meV in the second, and that gain is counted. One that runs out of steps may have up to 50 meV left. The size correction (after Kumagai and Oba) uses a static permittivity of 13.2 to 18.2 by axis. Of three sites it is on the one that is lowest at a charge of +1, by 0.52 and 0.81 eV in PBEsol. Its other charges were started only there, and on another site its levels may differ. Of the eight sites that O has, only three were calculated.", "Aligned by the mean electrostatic potential, HSE06's valence-band top lies 0.77 eV below r²SCAN's, and its conduction-band bottom 0.20 eV above r²SCAN's, whose gap is 4.81 eV with the supercell's settings. Unless it is said below, a deep level stays put while those edges move, so its depth changes by that edge's shift.", "The level (+1/−1) is where those two charges cross, but the charge 0 may be stable between them, since the search for a trapped electron found only one that has at most a quarter of its orbital on any one atom, and whose depth this method can't give. Such a carrier can still be a small polaron that one atom shares with its neighbours. By r²SCAN or r²SCAN+rVV10, with the self-interaction taken out, most that we examined had over two thirds of their orbital on seven atoms. The charge of −1 may not be stable at all, since the state at a charge of 0 may lie lower.", "At a charge of +1, it has 1 Al at 1.75 Å and 1 Sr at 2.41 Å, where O had 1 Al at 1.73 Å and 1 Sr at 2.35 Å, and lies 0.4 Å off the site. At a charge of −1, it has 2 Al at 1.93 to 2.68 Å and 4 Sr at 2.58 to 2.80 Å, where O had 1 Al at 1.73 Å and 3 Sr at 2.35 to 2.65 Å, and lies 1.4 Å off the site.", "These further numbers aren't settled. A state at a charge of 0 isn't counted, since a carrier might trap itself more deeply. If it is counted, then by r²SCAN's own states, at +1, 0 and −1, the metastable (+1/0) lies 0.47 eV below the conduction-band bottom. At a charge of 0 the search for a trapped electron found one that is bound by 0.87 eV, but only 17% of it lies on its leading atom. The distortion that traps the electron costs 1.76 eV, so that its light would peak at 3.15 eV.", "F₂ and O₂ are taken as no richer than at 1000 K and 1 bar, and all else is at 0 K. With the Fermi level less than 3.62 eV above the valence-band top its energy is below zero, so it would form until it had pushed the Fermi level back.", "Only the nearest neighbours are listed, so longer bonds may be left out. HSE06 often makes so wide a gap too narrow, by a few tenths of an eV or, in the widest, by over 2 eV, so levels may lie further from one edge or both than is given, and one just inside the true gap may be missed. The edges' error also passes into the formation energies of charged states, and of those with a shallow or localised carrier."], "on_the_method": {"known_error": "Twenty donors' levels were 0.15 eV from measured ones on average, but the seven deeper than 0.1 eV were 0.4 off and the worst 1.4; formation energies were 0.5 eV off for Schottky and Frenkel pairs, nearly all in halides, and a like calculation of neutral oxygen vacancies was 0.8 eV off."}}, "run_times": {"this_property": ["Our DFT code, r²SCAN single point (27 atoms, 24 k-points): 25 s on 4 vCPUs (Intel Xeon).", "Our DFT code, HSE06 single point with band energies (27 atoms, 15 k-points, bands at 2 k-points): 97 s on 16 vCPUs (Intel Xeon).", "Our DFT code, r²SCAN single point with band energies (27 atoms, 50 k-points, bands at 4 k-points): 13 s on 16 vCPUs (Intel Xeon).", "Our DFT code, r²SCAN DFPT Γ-point phonons, permittivity and Born charges with their ground state (27 atoms, 24 k-points, further k-points of its own for the field's response): 82 s on 16 vCPUs (Intel Xeon).", "pydefect, finite-size charge corrections, 17 runs: 2 to 6 s each on 4 vCPUs, summing to 44 s.", "Its runs, timed or not, include those on the perfect crystal, and any on an element, but not those behind its hull of competing phases."]}}